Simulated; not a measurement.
{"formula": "LiMg", "space_group": "Pm-3m", "property": "orbital make-up of the electronic states", "method": {"name": "r²SCAN, with Löwdin's projections of the states", "program": "our DFT code", "known_error": "In our tests on 61 crystals, our DFT code and VASP agreed within 0.05 eV on a centre and 1 point on a share nine times in ten, but another choice of orbitals often changes a share by 10 to 60% of itself, and typically moves a centre by 0.1 eV, or by 0.3 for an early metal's d and 0.7 for a metal's p."}, "notes": ["Densities of states are of both spins, and are converged to about 5%, except beside narrow peaks and in dips. Those at the Fermi level are averaged over about 0.1 eV, so beside a steep edge they take in its tail."], "values": {"states_at_the_fermi_level_per_eV_per_atom": 0.39, "mean_states_per_eV_per_atom_in_ranges_from_the_fermi_level": {"−1.5 to 0 eV": 0.4, "−0.3 to 0 eV": 0.42, "0 to 0.3 eV": 0.37, "0 to 1.5 eV": 0.29}}, "structure": {"cell": {"a": 3.431}, "sites": [["Li", "1a", 0, 0, 0], ["Mg", "1b", 0.5, 0.5, 0.5]], "relaxed_in": "r²SCAN", "starting_structure": "a calculated one from the Alexandria database"}, "ground_state": {"method": "r²SCAN", "program": "our DFT code", "energy_above_hull_meV_per_atom": 0, "magnetic_order": "none"}, "notes_on_the_results": {"notes": ["This analysis names no shell of its elements.", "Within 1.5 eV of the Fermi level the density of states, per eV and atom and averaged over about 0.1 eV, is highest (0.49) at −0.55 eV. It stays above half of that from −2.03 to +1.13 eV, which reaches beyond those 1.5 eV. Within 1.5 eV of the Fermi level it is lowest (0.21) at the upper end of that range."]}, "run_times": {"this_property": ["Our DFT code, r²SCAN single point with density of states (2 atoms, 10×10×10 k-mesh, 19×19×19 k-mesh for the density of states): 4 s on 4 vCPUs (Intel Xeon)."]}}